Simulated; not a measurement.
{"series": "the reactions of one O vacancy (at O80, a vacancy of O) in a stack of amorphous Al₂O₃ on bixbyite In₂O₃(001), by the reagent", "what_changes": "the reagent", "about": "These values are gathered from the members' own records, and the series may have further members that aren't given here. A pair of members is compared in the methods that have both. The methods disagree on it if two put it in opposite orders, each by more than any stated margin, and it's otherwise too close to tell if one is within that margin. Signs are counted likewise. A percentage is null where the mean size is within the margin. Agreement between methods doesn't show that they're right.", "quantities": [{"quantity": "the barrier from the start, in eV", "methods_and_checks": [{"for": ["H that leaves"], "about": "Plane-wave PAW DFT, with waves that fade out about a cutoff of 510 eV and end at 561, the one k-point (¼, ¼, ¼) and 0.01 eV of Gaussian smearing. A learned potential proposed each route, and r²SCAN and HSE06 each relaxed its ends and its elastic band, unless a member's note says otherwise. The other hybrids are single points on HSE06's path, and the other functionals on r²SCAN's. Each member has its own lowest route, so the partner atoms can differ, as well as what the series changes. A route has a start and an end. Each is this route's own local minimum, with the reactants or the products side by side, and their lowest form can lie well under it. Against 10 measured activation energies of H₂'s reaction with dangling bonds and of the H's loss, with zero-point terms, HSE06 was 0.35 eV off on average (16% of their size). That missed our marks, but beat predicting no change between like cases. The others' mean misses were: HISS 0.36 eV (17%), r²SCAN 0.39 eV (18%). At the Si and Ge of a channel, its barriers counted from H₂ in the gas were on average 0.33 eV too low (21%), and its energies to free an H atom 0.48 eV too high (18%). Some of the measured barriers count from H₂ dissolved in the oxide, which could move that first error by 0.1 eV (6%) either way. Those are all in Si, SiGe, SiC or SiO₂, and no other material's, passivant's or step's energy was checked. On amorphous Al₂O₃ on bixbyite In₂O₃(001): The disorder of so small a cell leaves a built-in field of about 0.5 V/nm in the film, in HSE06, which shifts its levels with depth."}, {"for": ["H₂"], "about": "Plane-wave PAW DFT, with waves that fade out about a cutoff of 510 eV and end at 561, the one k-point (¼, ¼, ¼) and 0.01 eV of Gaussian smearing. A learned potential proposed each route, and r²SCAN and HSE06 each relaxed its ends and its elastic band, unless a member's note says otherwise. The other hybrids are single points on HSE06's path, and the other functionals on r²SCAN's. Each member has its own lowest route, so the partner atoms can differ, as well as what the series changes. A route has a start and an end. Each is this route's own local minimum, with the reactants or the products side by side, and their lowest form can lie well under it. A site alone was relaxed once from the clean stack's structure, with no search for lower forms. Against 10 measured activation energies of H₂'s reaction with dangling bonds and of the H's loss, with zero-point terms, HSE06 was 0.35 eV off on average (16% of their size). That missed our marks, but beat predicting no change between like cases. The others' mean misses were: HISS 0.36 eV (17%), r²SCAN 0.39 eV (18%). At the Si and Ge of a channel, its barriers counted from H₂ in the gas were on average 0.33 eV too low (21%), and its energies to free an H atom 0.48 eV too high (18%). Some of the measured barriers count from H₂ dissolved in the oxide, which could move that first error by 0.1 eV (6%) either way. Those are all in Si, SiGe, SiC or SiO₂, and no other material's, passivant's or step's energy was checked. On amorphous Al₂O₃ on bixbyite In₂O₃(001): The disorder of so small a cell leaves a built-in field of about 0.5 V/nm in the film, in HSE06, which shifts its levels with depth."}], "members": [{"member": "H that leaves", "note": "The step is H in the O vacancy → the vacancy + H on a nearby anion, in a cell of charge +1.", "HSE06": 1.52, "HISS": 1.65, "r²SCAN": 1.55}, {"member": "H₂", "note": "The step is the O vacancy + H₂ → 2 H on its cations.", "HSE06": 0.69, "HISS": 0.71, "r²SCAN": 0.63, "r²SCAN+rVV10": 0.63, "RPBE": 0.7}], "agreement": {"margin": 0.05, "all methods": {"on_each_member's_sign": {"agree": 2, "disagree": 0}, "on_each_pair's_order": {"agree": 1, "disagree": 0}}, "HISS against HSE06": {"on_each_member's_sign": {"agree": 2, "disagree": 0}, "on_each_pair's_order": {"agree": 1, "disagree": 0}, "mean_difference": 0.075, "mean_absolute_difference_as_percent_of_the_mean_size": 6.8, "mean_absolute_difference_in_changes_between_members_as_percent_of_their_mean_size": 13.3}, "r²SCAN against HSE06": {"on_each_member's_sign": {"agree": 2, "disagree": 0}, "on_each_pair's_order": {"agree": 1, "disagree": 0}, "mean_difference": -0.015, "mean_absolute_difference_as_percent_of_the_mean_size": 4.1, "mean_absolute_difference_in_changes_between_members_as_percent_of_their_mean_size": 10.8}}}, {"quantity": "the reverse barrier, in eV", "methods_and_checks": [{"for": ["H that leaves"], "about": "Plane-wave PAW DFT, with waves that fade out about a cutoff of 510 eV and end at 561, the one k-point (¼, ¼, ¼) and 0.01 eV of Gaussian smearing. A learned potential proposed each route, and r²SCAN and HSE06 each relaxed its ends and its elastic band, unless a member's note says otherwise. The other hybrids are single points on HSE06's path, and the other functionals on r²SCAN's. Each member has its own lowest route, so the partner atoms can differ, as well as what the series changes. A route has a start and an end. Each is this route's own local minimum, with the reactants or the products side by side, and their lowest form can lie well under it. Against 10 measured activation energies of H₂'s reaction with dangling bonds and of the H's loss, with zero-point terms, HSE06 was 0.35 eV off on average (16% of their size). That missed our marks, but beat predicting no change between like cases. The others' mean misses were: HISS 0.36 eV (17%), r²SCAN 0.39 eV (18%). At the Si and Ge of a channel, its barriers counted from H₂ in the gas were on average 0.33 eV too low (21%), and its energies to free an H atom 0.48 eV too high (18%). Some of the measured barriers count from H₂ dissolved in the oxide, which could move that first error by 0.1 eV (6%) either way. Those are all in Si, SiGe, SiC or SiO₂, and no other material's, passivant's or step's energy was checked. On amorphous Al₂O₃ on bixbyite In₂O₃(001): The disorder of so small a cell leaves a built-in field of about 0.5 V/nm in the film, in HSE06, which shifts its levels with depth."}, {"for": ["H₂"], "about": "Plane-wave PAW DFT, with waves that fade out about a cutoff of 510 eV and end at 561, the one k-point (¼, ¼, ¼) and 0.01 eV of Gaussian smearing. A learned potential proposed each route, and r²SCAN and HSE06 each relaxed its ends and its elastic band, unless a member's note says otherwise. The other hybrids are single points on HSE06's path, and the other functionals on r²SCAN's. Each member has its own lowest route, so the partner atoms can differ, as well as what the series changes. A route has a start and an end. Each is this route's own local minimum, with the reactants or the products side by side, and their lowest form can lie well under it. A site alone was relaxed once from the clean stack's structure, with no search for lower forms. Against 10 measured activation energies of H₂'s reaction with dangling bonds and of the H's loss, with zero-point terms, HSE06 was 0.35 eV off on average (16% of their size). That missed our marks, but beat predicting no change between like cases. The others' mean misses were: HISS 0.36 eV (17%), r²SCAN 0.39 eV (18%). At the Si and Ge of a channel, its barriers counted from H₂ in the gas were on average 0.33 eV too low (21%), and its energies to free an H atom 0.48 eV too high (18%). Some of the measured barriers count from H₂ dissolved in the oxide, which could move that first error by 0.1 eV (6%) either way. Those are all in Si, SiGe, SiC or SiO₂, and no other material's, passivant's or step's energy was checked. On amorphous Al₂O₃ on bixbyite In₂O₃(001): The disorder of so small a cell leaves a built-in field of about 0.5 V/nm in the film, in HSE06, which shifts its levels with depth."}], "members": [{"member": "H that leaves", "note": "The step is H in the O vacancy → the vacancy + H on a nearby anion, in a cell of charge +1.", "HSE06": 0.96, "HISS": 1.02, "r²SCAN": 0.84}, {"member": "H₂", "note": "The step is the O vacancy + H₂ → 2 H on its cations.", "HSE06": 1.49, "HISS": 1.73, "r²SCAN": 1.4, "r²SCAN+rVV10": 1.38, "RPBE": 1.2}], "agreement": {"margin": 0.05, "all methods": {"on_each_member's_sign": {"agree": 2, "disagree": 0}, "on_each_pair's_order": {"agree": 1, "disagree": 0}}, "HISS against HSE06": {"on_each_member's_sign": {"agree": 2, "disagree": 0}, "on_each_pair's_order": {"agree": 1, "disagree": 0}, "mean_difference": 0.15, "mean_absolute_difference_as_percent_of_the_mean_size": 12.2, "mean_absolute_difference_in_changes_between_members_as_percent_of_their_mean_size": 34.0}, "r²SCAN against HSE06": {"on_each_member's_sign": {"agree": 2, "disagree": 0}, "on_each_pair's_order": {"agree": 1, "disagree": 0}, "mean_difference": -0.105, "mean_absolute_difference_as_percent_of_the_mean_size": 8.6, "mean_absolute_difference_in_changes_between_members_as_percent_of_their_mean_size": 5.7}}}, {"quantity": "the reaction energy, in eV", "methods_and_checks": [{"for": ["H that leaves"], "about": "Plane-wave PAW DFT, with waves that fade out about a cutoff of 510 eV and end at 561, the one k-point (¼, ¼, ¼) and 0.01 eV of Gaussian smearing. A learned potential proposed each route, and r²SCAN and HSE06 each relaxed its ends and its elastic band, unless a member's note says otherwise. The other hybrids are single points on HSE06's path, and the other functionals on r²SCAN's. Each member has its own lowest route, so the partner atoms can differ, as well as what the series changes. A route has a start and an end. Each is this route's own local minimum, with the reactants or the products side by side, and their lowest form can lie well under it. Against 10 measured activation energies of H₂'s reaction with dangling bonds and of the H's loss, with zero-point terms, HSE06 was 0.35 eV off on average (16% of their size). That missed our marks, but beat predicting no change between like cases. The others' mean misses were: HISS 0.36 eV (17%), r²SCAN 0.39 eV (18%). At the Si and Ge of a channel, its barriers counted from H₂ in the gas were on average 0.33 eV too low (21%), and its energies to free an H atom 0.48 eV too high (18%). Some of the measured barriers count from H₂ dissolved in the oxide, which could move that first error by 0.1 eV (6%) either way. Those are all in Si, SiGe, SiC or SiO₂, and no other material's, passivant's or step's energy was checked. On amorphous Al₂O₃ on bixbyite In₂O₃(001): The disorder of so small a cell leaves a built-in field of about 0.5 V/nm in the film, in HSE06, which shifts its levels with depth."}, {"for": ["H₂"], "about": "Plane-wave PAW DFT, with waves that fade out about a cutoff of 510 eV and end at 561, the one k-point (¼, ¼, ¼) and 0.01 eV of Gaussian smearing. A learned potential proposed each route, and r²SCAN and HSE06 each relaxed its ends and its elastic band, unless a member's note says otherwise. The other hybrids are single points on HSE06's path, and the other functionals on r²SCAN's. Each member has its own lowest route, so the partner atoms can differ, as well as what the series changes. A route has a start and an end. Each is this route's own local minimum, with the reactants or the products side by side, and their lowest form can lie well under it. A site alone was relaxed once from the clean stack's structure, with no search for lower forms. Against 10 measured activation energies of H₂'s reaction with dangling bonds and of the H's loss, with zero-point terms, HSE06 was 0.35 eV off on average (16% of their size). That missed our marks, but beat predicting no change between like cases. The others' mean misses were: HISS 0.36 eV (17%), r²SCAN 0.39 eV (18%). At the Si and Ge of a channel, its barriers counted from H₂ in the gas were on average 0.33 eV too low (21%), and its energies to free an H atom 0.48 eV too high (18%). Some of the measured barriers count from H₂ dissolved in the oxide, which could move that first error by 0.1 eV (6%) either way. Those are all in Si, SiGe, SiC or SiO₂, and no other material's, passivant's or step's energy was checked. On amorphous Al₂O₃ on bixbyite In₂O₃(001): The disorder of so small a cell leaves a built-in field of about 0.5 V/nm in the film, in HSE06, which shifts its levels with depth."}], "members": [{"member": "H that leaves", "note": "The step is H in the O vacancy → the vacancy + H on a nearby anion, in a cell of charge +1.", "HSE06": 0.56, "HISS": 0.64, "r²SCAN": 0.71}, {"member": "H₂", "note": "The step is the O vacancy + H₂ → 2 H on its cations.", "HSE06": -0.79, "HISS": -1.02, "r²SCAN": -0.77, "r²SCAN+rVV10": -0.75, "RPBE": -0.5}], "agreement": {"margin": 0.05, "all methods": {"on_each_member's_sign": {"agree": 2, "disagree": 0}, "on_each_pair's_order": {"agree": 1, "disagree": 0}}, "HISS against HSE06": {"on_each_member's_sign": {"agree": 2, "disagree": 0}, "on_each_pair's_order": {"agree": 1, "disagree": 0}, "mean_difference": -0.075, "mean_absolute_difference_as_percent_of_the_mean_size": 23.0, "mean_absolute_difference_in_changes_between_members_as_percent_of_their_mean_size": 23.0}, "r²SCAN against HSE06": {"on_each_member's_sign": {"agree": 2, "disagree": 0}, "on_each_pair's_order": {"agree": 1, "disagree": 0}, "mean_difference": 0.085, "mean_absolute_difference_as_percent_of_the_mean_size": 12.6, "mean_absolute_difference_in_changes_between_members_as_percent_of_their_mean_size": 9.6}}}]}